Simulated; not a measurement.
{"formula": "Y2Cr3O12", "space_group": "P-1", "property": "relaxed structure and formation energy", "method": {"name": "r²SCAN", "program": "dft", "known_error": "On oxides and halides in our tests, it missed measured formation enthalpies by 0.07 eV per atom and volumes by 1% on average. Its competing phases and elements may have used any of our builds. Put on one zero, their energies agreed within 0.13 meV per atom in nine of ten, but about one magnetic run in fifty ended in another state."}, "notes": ["The hull is built from a list of measured and predicted phases of these elements, in the same method. Most of those were relaxed by a learned potential and then loosely by DFT, which in a few left the potential's cell as it was.", "In our tests the cohesive energies of 22 transition metals missed by 0.4 eV per atom on average, and a compound carries its elements' errors in proportion.", "A label such as Y1 counts that element's sites, in the structure's order.", "The relaxed crystal is itself among the listed phases, one from the Materials Project.", "The gap in r²SCAN is typically 20 to 30% too narrow, by our tests."], "values": {"formation_energy_eV_per_atom": -2.458, "energy_above_hull_meV_per_atom": 31, "cohesive_energy_eV_per_atom": 5.56, "band_gap_eV": 2.21, "gap_is_direct": false, "least_direct_gap_eV": 2.27, "density_g_per_cm3": 3.99, "volume_Å3_per_atom": 12.86, "magnetic_order": "none", "dimensions_of_bonding": 3, "is_polar": false, "nearest_neighbours_Å": {"Cr–O": 1.61, "Y–O": 2.29}, "neighbours": {"Y1 and Y2": "8 O at 2.29 to 2.52 Å [1 more O at 3.33 to 3.35 Å]", "Cr1, Cr2 and Cr3": "4 O at 1.61 to 1.71 Å [CrO₄ tetrahedron, angles 105 to 117°]", "O1, O2, O7 and O12": "1 Cr at 1.69 to 1.71 Å and 2 Y at 2.35 to 2.51 Å", "O3, O4, O5, O6, O8, O9, O10 and O11": "1 Cr at 1.61 to 1.64 Å and 1 Y at 2.29 to 2.52 Å"}, "shortest_distances_of_other_pairs_Å": {"Y–Cr": 3.43, "Cr–Cr": 3.66, "Y–Y": 3.83}, "lowest_mixture_of_other_formulas": [{"formula": "YCrO4", "space_group": "C222", "share_of_atoms": 0.706, "formation_energy_eV_per_atom": -2.837, "structure_is_from": "the Materials Project"}, {"formula": "Cr5O12", "space_group": "Pbcn", "share_of_atoms": 0.2, "formation_energy_eV_per_atom": -1.969, "structure_is_from": "the Materials Project"}, {"formula": "O2", "space_group": "C2/m", "share_of_atoms": 0.094, "formation_energy_eV_per_atom": -0.028, "structure_is_from": "the Materials Project"}], "energy_above_that_mixture_meV_per_atom": -60}, "structure": {"cell": {"a": 5.032, "b": 6.747, "c": 14.05, "alpha": 84.35, "beta": 80.03, "gamma": 68.64}, "sites": [["Y", "2i", 0.1208, 0.2053, 0.0471], ["Y", "2i", 0.1371, 0.8696, 0.374], ["Cr", "2i", 0.3483, 0.9823, 0.7977], ["Cr", "2i", 0.3714, 0.6201, 0.1211], ["Cr", "2i", 0.4071, 0.2751, 0.4523], ["O", "2i", 0.1382, 0.0248, 0.9083], ["O", "2i", 0.1694, 0.5426, 0.0592], ["O", "2i", 0.2096, 0.2819, 0.5577], ["O", "2i", 0.1963, 0.6888, 0.2267], ["O", "2i", 0.1746, 0.9003, 0.7317], ["O", "2i", 0.3052, 0.1474, 0.3822], ["O", "2i", 0.2461, 0.86, 0.5315], ["O", "2i", 0.3256, 0.5694, 0.8695], ["O", "2i", 0.3362, 0.1862, 0.1803], ["O", "2i", 0.3728, 0.5131, 0.4072], ["O", "2i", 0.4033, 0.1876, 0.7427], ["O", "2i", 0.4477, 0.8235, 0.0574]], "relaxed_in": "r²SCAN", "before_relaxation": {"source": "a calculated one from the Materials Project", "space_group": "P-1", "cell": {"a": 5.085, "b": 6.832, "c": 14.193, "alpha": 85.06, "beta": 80.05, "gamma": 68.25}, "sites": [["Y", "2i", 0.1201, 0.207, 0.0462], ["Y", "2i", 0.127, 0.8725, 0.3769], ["Cr", "2i", 0.3665, 0.967, 0.7958], ["Cr", "2i", 0.3715, 0.6268, 0.1221], ["Cr", "2i", 0.3859, 0.2844, 0.4549], ["O", "2i", 0.1482, 0.0139, 0.9066], ["O", "2i", 0.1795, 0.5467, 0.0558], ["O", "2i", 0.1833, 0.307, 0.5608], ["O", "2i", 0.1828, 0.6959, 0.2274], ["O", "2i", 0.1941, 0.8894, 0.7268], ["O", "2i", 0.2576, 0.1732, 0.3847], ["O", "2i", 0.2705, 0.8741, 0.5273], ["O", "2i", 0.3191, 0.5583, 0.8663], ["O", "2i", 0.3221, 0.2086, 0.1806], ["O", "2i", 0.3826, 0.5162, 0.4094], ["O", "2i", 0.4378, 0.1644, 0.7384], ["O", "2i", 0.4451, 0.833, 0.0609]]}}, "notes_on_the_results": {"notes": ["DFT reaches this structure both by itself and after a learned potential has taken the relaxation's first steps. No distortion of lower symmetry was looked for, except any that an order of spins or orbitals brings, so the crystal may be unstable against one.", "Through its 8 O, Y1 shares edges with 3 Y, and corners with 8 Cr. Through its 8 O, Y2 shares an edge with 1 Y, and corners with 8 Cr. Through their 4 O, Cr1 and Cr3 each share corners with 5 Y. Through its 4 O, Cr2 shares corners with 6 Y.", "The formation energy is relative to hcp Y (ferromagnetic in r²SCAN, unlike the real metal; the moments lower that metal by about 40 meV per Y atom), antiferromagnetic bcc Cr and O₂ molecules.", "The crystal lies 31 meV per atom above another structure of this formula, one built by analogy with a form of Y₂Mo₃O₁₂, in space group Pba2. That structure has a formation energy of −2.490 eV per atom and 15.2 Å³ per atom, and is listed with 68 atoms in its primitive cell. On its own mesh of k-points, that structure's gap is 2.4 eV in r²SCAN.", "No moments survive from a start with parallel spins.", "The band gap is indirect, from a point near k = (0.32, 0.39, 0.41) to Γ. The least direct gap lies at Γ. Here k is in the reciprocal axes of the conventional cell."]}, "run_times": {"relaxation_and_ground_state": ["The learned potential PET-OMat, first guess at the structure, which DFT may not use (34 atoms): 15 s on 4 vCPUs (Intel Xeon).", "r²SCAN single point, 3 runs (34 atoms): from 18 s (96 k-points) to 26 s (24 k-points, spin-polarised) on 16 vCPUs (Intel Xeon), summing to 66 s.", "r²SCAN relaxation, 2 runs (34 atoms): 11 s (24 k-points, 6 steps) and 14 s (16 k-points, 7 steps) on 16 vCPUs (Intel Xeon).", "r²SCAN single point with band energies, 2 runs (34 atoms, 24 k-points): 26 s (bands at 45 k-points) and 40 s (bands at 107 k-points) on 16 vCPUs (Intel Xeon).", "Together these used 43 vCPU-minutes."]}}